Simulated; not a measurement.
{"formula": "Ca3ScPd4", "space_group": "P4/mmm", "property": "relaxed structure and formation energy", "method": {"name": "r²SCAN", "program": "dft", "known_error": "On alloys and other crystals with few anions or none in our tests, it missed measured formation enthalpies by 0.05 eV per atom and volumes by 1.5% on average. Its competing phases and elements may have used one too. Put on one zero, their energies agreed within 0.13 meV per atom in nine of ten, but about one magnetic run in fifty ended in another state."}, "notes": ["A learned potential took the relaxation's first steps, and DFT finished it. No distortion of lower symmetry was looked for, except any that an order of spins or orbitals brings, so the crystal may be unstable against one.", "The hull is built from a list of measured and predicted phases of these elements, in the same method. Most of those were relaxed by a learned potential and then loosely by DFT, which in a few left the potential's cell as it was.", "In our tests the cohesive energies of 22 transition metals missed by 0.4 eV per atom on average, and a compound carries its elements' errors in proportion.", "The states at the Fermi level are averaged over about 0.1 eV.", "A label such as Ca1 counts that element's sites, in the structure's order.", "Our list of phases has no other structure of this formula, so none was compared."], "structure": {"cell": {"a": 3.405, "c": 14.192}, "sites": [["Ca", "1a", 0, 0, 0], ["Ca", "2g", 0, 0, 0.2547], ["Sc", "1b", 0, 0, 0.5], ["Pd", "2h", 0.5, 0.5, 0.1281], ["Pd", "2h", 0.5, 0.5, 0.3961]], "relaxed_in": "r²SCAN", "before_relaxation": {"source": "a calculated one from the Alexandria database", "space_group": "P4/mmm", "cell": {"a": 3.443, "c": 14.157}, "sites": [["Ca", "1a", 0, 0, 0], ["Ca", "2g", 0, 0, 0.2542], ["Sc", "1b", 0, 0, 0.5], ["Pd", "2h", 0.5, 0.5, 0.1281], ["Pd", "2h", 0.5, 0.5, 0.3946]]}}, "values": {"formation_energy_eV_per_atom": -0.73, "energy_above_hull_meV_per_atom": 10, "cohesive_energy_eV_per_atom": 4.06, "band_gap_eV": 0.0, "states_at_fermi_level_per_eV_per_atom": 0.45, "unenhanced_sommerfeld_coefficient_mJ_per_K2_per_mol_of_atoms": 1.06, "density_g_per_cm3": 5.96, "volume_Å3_per_atom": 20.57, "magnetic_order": "none", "dimensions_of_bonding": 3, "is_polar": false, "nearest_neighbours_Å": {"Sc–Pd": 2.82, "Ca–Pd": 3.0}, "neighbours": {"Ca1": "8 Pd at 3.02 Å and 4 Ca at 3.41 Å", "Ca2": "8 Pd (4 at 3.00 and 4 at 3.13 Å), 4 Ca at 3.41 Å and 1 Sc at 3.48 Å", "Sc": "8 Pd at 2.82 Å, 4 Sc at 3.41 Å and 2 Ca at 3.48 Å", "Pd1": "8 Ca (4 at 3.00 and 4 at 3.02 Å) and 4 Pd at 3.41 Å", "Pd2": "4 Sc at 2.82 Å, 5 Pd (1 at 2.95 and 4 at 3.41 Å) and 4 Ca at 3.13 Å"}, "lowest_mixture_of_other_formulas": [{"formula": "CaPd", "space_group": "Cmcm", "share_of_atoms": 0.5, "formation_energy_eV_per_atom": -0.67, "structure_is_by_analogy": true}, {"formula": "CaScPd2", "space_group": "P4/mmm", "share_of_atoms": 0.5, "formation_energy_eV_per_atom": -0.81, "structure_is_from": "Alexandria"}], "energy_above_that_mixture_meV_per_atom": 10}, "notes_on_the_results": {"notes": ["The formation energy is relative to fcc Ca, hcp Sc (ferromagnetic in r²SCAN, unlike the real metal; the moments lower it by about 40 meV per atom) and fcc Pd (ferromagnetic in r²SCAN, unlike the real metal; the moments lower it by about 10 meV per atom).", "The relaxed crystal is itself among the listed phases, one from Alexandria.", "No lower state came from starting with parallel or opposed spins."]}, "run_times": {"relaxation_and_ground_state": ["The learned potential PET-MAD, first guess at the structure, which DFT may not use (8 atoms): 26 s on 4 vCPUs (AMD EPYC).", "r²SCAN single point, 10 runs: from 9 s (8 atoms, 200 k-points, light settings) to 48 s (16 atoms, 100 k-points, spin-polarised, light settings) on 4 vCPUs (AMD EPYC), summing to 3.3 min.", "r²SCAN single point (16 atoms, 128 k-points, spin-polarised, light settings): 16 s on 16 vCPUs (AMD EPYC).", "r²SCAN relaxation (8 atoms, 256 k-points, 5 steps): 26 s on 4 vCPUs (AMD EPYC).", "r²SCAN relaxation (8 atoms, 600 k-points, 5 steps): 14 s on 16 vCPUs (AMD EPYC).", "r²SCAN single point with band energies (8 atoms, 256 k-points, bands at 145 k-points): 29 s on 4 vCPUs (AMD EPYC).", "Together these used 27 vCPU-minutes."]}}